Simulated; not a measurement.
{"formula": "Y2SiO5", "space_group": "P2_1/c", "property": "point defect", "of": {"defect": "O vacancy", "site": ["O", "4e", 0.292, 0.0713, 0.3404]}, "method": {"name": "HSE06 supercell at one k-point, with the atoms held where r²SCAN left them after a search in PBEsol, and corrected for its size", "program": "VASP 6.6.1, with our DFT code for the band gap and the permittivities, and pydefect 0.10.1 for the correction", "known_error": "Seven anion vacancies' levels were 0.5 eV from measured ones on average."}, "notes": ["Charges from +2 to −2 were calculated, in a supercell of 64 atoms whose images lie 9.6 Å apart. There, at one mean-value k-point, away from Γ, VASP relaxed eleven defect structures with PBEsol, and then, with r²SCAN, the best at each charge that the defect held. A relaxation stops, often at its first step in the second functional, once it is predicted to gain under 4 meV more in the first or 8 meV in the second, and that gain is counted. One that runs out of steps may have up to 50 meV left. The size correction (after Kumagai and Oba) uses a static permittivity of 12.0 to 13.8 by axis. Of three sites it is on the one that is lowest at a charge of +2, by 0.11 and 0.95 eV in PBEsol. Its other charges were started only there, and on another site its levels may differ. Of the five sites that O has, only three were calculated.", "The remaining notes are on the crystal's structure and ground state.", "The gap in r²SCAN is typically 20 to 30% too narrow, by our tests."], "caution": "Some of these results are doubtful; see the notes after them.", "values": {"host_band_gap_eV": 6.52, "stable_charges": [2, 0, -1, -2], "transition_levels": [{"charges": "+2/0", "above_valence_band_eV": 3.67, "below_conduction_band_eV": 2.85}, {"charges": "0/-1", "above_valence_band_eV": 5.95, "below_conduction_band_eV": 0.57}, {"charges": "-1/-2", "above_valence_band_eV": 6.15, "below_conduction_band_eV": 0.36}]}, "structure": {"cell": {"a": 9.051, "b": 6.872, "c": 6.689, "beta": 106.13}, "sites": [["Y", "4e", 0.0268, 0.1253, 0.2325], ["Y", "4e", 0.3763, 0.1394, 0.0621], ["Si", "4e", 0.2995, 0.5884, 0.0277], ["O", "4e", 0.1153, 0.6352, 0.9922], ["O", "4e", 0.1139, 0.119, 0.94], ["O", "4e", 0.292, 0.0713, 0.3404], ["O", "4e", 0.3747, 0.0487, 0.728], ["O", "4e", 0.3961, 0.7188, 0.5216]], "relaxed_in": "r²SCAN", "starting_structure": "a calculated one from the Open Quantum Materials Database"}, "ground_state": {"method": "r²SCAN", "program": "our DFT code", "energy_above_hull_meV_per_atom": 12, "magnetic_order": "none"}, "notes_on_the_results": {"notes": ["VASP then ran HSE06 on five of the defect's structures and on the perfect cell, with the atoms held. Those are the states that were stable in r²SCAN or might become so, and the hybrid hasn't tested any other charge. The valence-band top is the perfect cell's highest level, moved by r²SCAN's step from its k-point to the true top, and the gap of 6.5 eV is HSE06's by our DFT code.", "As the Fermi level rises through the gap, the defect's charge goes from +2 to 0, then −1, then −2. (+2/0) lies 3.67 eV above the valence-band top and 2.85 eV below the conduction-band bottom. It takes more than one electron at once (negative U), and there the charge +1 lies 0.52 eV higher. (0/−1) lies 5.95 eV above the valence-band top and 0.57 eV below the conduction-band bottom. (−1/−2) lies 6.15 eV above the valence-band top and 0.36 eV below the conduction-band bottom.", "Counting from the valence-band top, the study from r²SCAN's energies, in the same gap, has (+2/0) at 3.63 eV; (0/−1) at 5.86 eV; (−1/−2) at 6.12 eV.", "At a charge of +2, its nearest Si (at first 1.65 Å away) moves about 0.7 Å outwards. At a charge of 0, its nearest Si (at first 1.65 Å away) moves about 0.2 Å inwards. At a charge of −1, with one unpaired electron and 77% of the atoms' spin on three Y, its nearest Si (at first 1.65 Å away) moves about 0.2 Å inwards. At a charge of −2, its nearest Si (at first 1.65 Å away) moves about 0.2 Å inwards.", "The charge −1 is stable by only 0.10 eV, which is within this method's error, so it may not be stable at all. In the study in r²SCAN, the last electron at a charge of −1 and −2 is bound hardly more deeply, if at all, than one that traps itself in the perfect crystal, which gains 0.55 eV with its self-interaction avoided. So it may belong or pass to the host, and those charges may not be stable. HSE06 often makes so wide a gap too narrow, by a few tenths of an eV or, in the widest, by over 2 eV, so levels may lie further from one edge or both than is given, and one just inside the true gap may be missed.", "The remaining notes are on the crystal's structure and ground state.", "The crystal lies 12 meV per atom above another structure of this formula, a measured one (COD 1542007) in space group C2/c."]}, "run_times": {"this_property": ["Our DFT code, r²SCAN single point (32 atoms, 24 k-points): 12 s on 4 vCPUs (AMD EPYC).", "Our DFT code, HSE06 single point with band energies (32 atoms, 18 k-points, bands at 2 k-points): 91 s on 16 vCPUs (AMD EPYC).", "Our DFT code, r²SCAN single point with band energies (32 atoms, 54 k-points, bands at 4 k-points): 13 s on 16 vCPUs (AMD EPYC).", "Our DFT code, r²SCAN DFPT Γ-point phonons, permittivity and Born charges with their ground state (32 atoms, 24 k-points, further k-points of its own for the field's response): 72 s on 16 vCPUs (AMD EPYC).", "pydefect, finite-size charge corrections, 18 runs: 2 to 3 s each on 4 vCPUs (AMD EPYC), summing to 45 s.", "Its runs, timed or not, include those on the perfect crystal, and the semilocal search for the defect's structures."]}}